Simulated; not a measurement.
{"formula": "TmNi2B2C", "space_group": "I4/mmm", "property": "relaxed structure and ground state", "method": {"name": "PBEsol", "program": "our DFT code", "in_general": "The crystal is relaxed with density functional theory in our DFT code, a plane-wave PAW code, using PBEsol, a GGA functional, with spin. DFT starts from a learned potential's guess (PET-MAD or PET-OMat) where that lies near the starting structure, and from the starting structure too where the guess goes far. A few collinear magnetic orders are tried wherever a moment survives, and the relaxation keeps the starting symmetry unless such an order lowers it. All this is at 0 K, for perfectly ordered crystals, without zero-point energy, spin–orbit coupling, a Hubbard U or long-range dispersion forces.", "caveats": ["Holding 4f in the core can leave false steps in formation energy against La and Lu, which keep it in the valence. We haven't measured them in PBEsol. A frozen 4f shell overstates the lanthanides' contraction. In our r²SCAN tests against measured cells, insulators' volumes were typically 2% too large with Pr or Nd and 1 to 2% too small with Dy to Tm, against 0.5% too large with Y, La or Lu.", "Our PAW files hold the 4f electrons of Tm in the core, as those of a trivalent ion, so its 4f moments and levels are left out unless a method treats that shell by name."]}, "notes": ["Tm is calculated as trivalent, with its 4f electrons held in the core, so their moment and levels are left out. Its PAW file is pslibrary's, regenerated by Quantum ESPRESSO 7.5's atomic code with an added f projector that was set by agreement with VASP.", "Holding 4f in the core can leave false steps in formation energy against La and Lu, which keep it in the valence. We haven't measured them in PBEsol. A frozen 4f shell overstates the lanthanides' contraction. In our r²SCAN tests against measured cells, insulators' volumes were typically 2% too large with Pr or Nd and 1 to 2% too small with Dy to Tm, against 0.5% too large with Y, La or Lu."], "values": {"volume_Å3_per_atom": 10.34, "density_g_per_cm3": 8.56, "formation_energy_eV_per_atom": -0.566, "band_gap_eV": 0.0, "magnetic_order_without_4f_moments": "none"}, "structure": {"cell": {"a": 3.453, "c": 10.412}, "sites": [["Tm", "2a", 0, 0, 0], ["Ni", "4d", 0, 0.5, 0.25], ["B", "4e", 0, 0, 0.357], ["C", "2b", 0, 0, 0.5]], "relaxed_in": "PBEsol", "starting_structure": "a calculated one from the Materials Project", "before_relaxation": {"space_group": "I4/mmm", "cell": {"a": 3.493, "c": 10.482}, "sites": [["Tm", "2a", 0, 0, 0], ["Ni", "4d", 0, 0.5, 0.25], ["B", "4e", 0, 0, 0.358], ["C", "2b", 0, 0, 0.5]]}}, "notes_on_the_results": {"notes": ["Relaxed TmNi₂B₂C: space group I4/mmm, 6 atoms in the primitive cell, 10.34 Å³ per atom, 8.56 g/cm³", "Neighbours: Tm has 4 C at 2.44 Å, 8 B at 2.86 Å, 8 Ni at 3.12 Å and 4 Tm at 3.45 Å. Ni has 4 B at 2.05 Å, 4 Ni at 2.44 Å and 4 Tm at 3.12 Å [NiB₄ tetrahedron, angles 107 to 114°]. B has 1 C at 1.49 Å and 4 Ni at 2.05 Å. C has 2 B at 1.49 Å (180° apart) and 4 Tm at 2.44 Å.", "Formation energy: −0.566 eV per atom, from hcp Tm (space group P6_3/mmc), ferromagnetic fcc Ni (space group Fm-3m), α-rhombohedral B (space group R-3m) and graphite (space group P6_3/mmc).", "Magnetism: no moments. No lower state came from starting with parallel or opposed spins. Tm's 4f moment is left out, since its 4f electrons are held in the core.", "Band gap (PBEsol): none, so it is a metal. The density of states at the Fermi level, averaged over about 0.1 eV, is 0.55 per eV per atom."]}, "run_times": {"this_calculation": ["Our DFT code, PBEsol single point, 11 runs: from 4 s (6 atoms, 512 k-points, light settings) to 29 s (12 atoms, 256 k-points, spin-polarised, light settings) on 4 vCPUs, summing to 2.0 min.", "Our DFT code, PBEsol relaxation (6 atoms, 576 k-points, 8 steps): 32 s on 4 vCPUs (Intel Xeon).", "Our DFT code, PBEsol single point with band energies (6 atoms, 800 k-points, bands at 278 k-points): 11 s on 4 vCPUs (Intel Xeon).", "Together these used 11 vCPU-minutes."]}}